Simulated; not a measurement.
{"formula": "La2Zr2O7", "space_group": "Fd-3m", "property": "core-level shift in X-ray photoemission", "of": {"line": "Zr 3d", "reference": "zirconium, in space group 194"}, "method": {"name": "r²SCAN without spin–orbit coupling, with a core electron taken out of one atom in a supercell of 88 atoms, and the valence electrons relaxed (ΔSCF). Our own script subtracts the reference crystal's result", "program": "VASP 6.6.1, with our DFT code and pydefect 0.10.1 for a charged supercell's images", "known_error": "In our tests on 16 lines of oxides with a gap, 11 shifts were 0.4 to 1.5 eV above the measured ones, by 1.1 on average, and the others, which were Ti's and those of the narrow-gap Bi₂O₂Se, were up to 0.8 below them."}, "notes": ["The hole leaves the supercell charged. The screening part includes a correction of +0.42 eV for its periodic images, with the electrons' permittivity of 4.5 that our DFT code gives in r²SCAN.", "Counted from the valence band's top, as the known error's measurements of such crystals are too, a shift tells as much of that top as of the atom's charge. Counted from the Fermi level, as most spectra are, the line would lie higher by up to that top's real distance from the conduction band. The top is r²SCAN's, whose error differs between kinds of state, so a small shift between two crystals with unlike tops may be the functional's.", "A positive shift is a higher binding energy than the reference's. The initial-state part is from the level's depth in the ground state, and the screening part is positive where the hole is screened less well than in the reference. Satellites, vibrations and surfaces are left out.", "The level's depth is from the crystal's own cell, and the screening part from two runs of the supercell with the same settings, with the hole and without. There the hole's atom is a species of its own, and the others may have softer PAW files.", "The reference was calculated at its measured structure.", "The remaining notes are on the crystal's structure and ground state.", "The gap in r²SCAN is typically 20 to 30% too narrow, by our tests."], "caution": "The crystal's structure or ground state is in some doubt; see the notes after the results.", "structure": {"origin_choice": 2, "cell": {"a": 10.814}, "sites": [["La", "16c", 0, 0, 0], ["Zr", "16d", 0.5, 0.5, 0.5], ["O", "8a", 0.125, 0.125, 0.125], ["O", "48f", 0.4184, 0.125, 0.125]], "relaxed_in": "r²SCAN", "starting_structure": "a measured one from the Crystallography Open Database"}, "values": {"binding_energy_from_the_valence_band_top_eV": 179.09, "binding_energy_shift_eV": 0.29, "initial_state_part_eV": -1.9, "screening_part_eV": 2.19, "counted_from": "the valence band's top", "reference_counted_from": "the Fermi level"}, "ground_state": {"method": "r²SCAN", "program": "our DFT code", "energy_above_hull_meV_per_atom": 0, "magnetic_order": "none"}, "notes_on_the_results": {"notes": ["The remaining notes are on the crystal's structure and ground state.", "Learned potentials relaxed some other structures of this formula and put them higher, and DFT didn't calculate them, so one may still be lower."]}, "run_times": {"this_property": ["Our DFT code, r²SCAN DFPT permittivity and Born charges with their ground state (22 atoms, 3×3×3 k-mesh, 3×3×3 k-mesh for the density and further k-points of its own for the field's response): 13 s on 16 vCPUs (AMD EPYC).", "pydefect, image-charge correction: 2 s on 4 vCPUs (AMD EPYC).", "Its runs, timed or not, include those on its reference."]}}